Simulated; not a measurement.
{"formula": "Hf4GeP", "space_group": "P4/mcc", "property": "Bader charges", "method": {"name": "r²SCAN, with Bader's analysis of the density", "program": "our DFT code", "known_error": "In our tests on over 100 crystals, our DFT code's and VASP's mean charges of an element differed by 0.01 e in the median, and by about 0.3 e at most, in perchlorates, where our DFT code's match a calculation with all the electrons."}, "notes": ["A Bader charge is not an oxidation state: in a salt it's usually smaller, and in an alloy it also counts how the atoms share the space.", "Our own script averages the atoms' charges, and gives any maximum of the density on a bond between two like atoms of a non-metal or metalloid to those atoms.", "Electrons between the atoms, as in an electride, count as an atom's unless the density has a maximum there.", "The values leave out spin–orbit coupling."], "values": {"mean_charges_e": {"Hf": 0.81, "Ge": -1.56, "P": -1.69}, "mean_basin_volumes_Å3": {"Hf": 17.6, "Ge": 20.8, "P": 19.3}}, "structure": {"cell": {"a": 6.46, "c": 5.291}, "sites": [["Hf", "8m", 0.1637, 0.3473, 0], ["Ge", "2a", 0, 0, 0.25], ["P", "2c", 0.5, 0.5, 0.25]], "relaxed_in": "r²SCAN", "starting_structure": "a calculated one from the Alexandria database"}, "ground_state": {"method": "r²SCAN", "program": "our DFT code", "energy_above_hull_meV_per_atom": 15, "magnetic_order": "none"}, "run_times": {"this_property": ["Our DFT code, r²SCAN single point with Bader charges (12 atoms, 384 k-points): 51 s on 4 vCPUs (AMD EPYC)."]}}